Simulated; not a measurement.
{"material": "amorphous As₅₀P₉Sb₉S₃₂", "nominal_atomic_percent": {"As": 50.0, "P": 9.0, "S": 32.0, "Sb": 9.0}, "how_its_cells_were_made": "A learned potential (a NEP) cooled 6 melts of about 100 atoms (starting temperature 1200 K) at 0.7 K/ps, under 0.3 GPa, and another, PET-MAD, annealed them. VASP, in r²SCAN+rVV10 without spin, then relaxed each glass's atoms and volume at 0 K. The melts were cooled under a load, which was chosen to bring six trial glasses near their measured densities. So fast a quench leaves more disorder than a real glass has, and the composition may really crystallise or unmix.", "cell": "Number 6 of 6. One cell's values scatter about the glass's.", "atoms_in_the_cell": {"As": 50, "P": 9, "S": 32, "Sb": 9}, "structure": {"method": "A learned potential's quench, last relaxed in r²SCAN+rVV10 by our DFT code.", "cubic_cell_side_angstrom": 13.719, "positions_angstrom": {"As": [[5.49, 12.24, 2.5], [12.62, 3.85, 2.55], [0.51, 2.18, 7.74], [9.73, 7.27, 7.22], [3.42, 2.74, 10.8], [5.9, 2.66, 6.08], [8.38, 1.47, 11.53], [8.03, 12.23, 2.57], [6.02, 5.2, 13.13], [12.3, 7.83, 11.64], [13.68, 13.25, 2.9], [10.61, 5.97, 5.27], [2.01, 7.62, 10.71], [0.41, 6.79, 5.96], [4.88, 12.16, 4.92], [10.08, 0.67, 9.94], [4.39, 2.01, 4.24], [0.53, 6.57, 12.54], [4.05, 10.47, 13.65], [8.49, 5.36, 8.25], [13.66, 5.21, 9.19], [0.27, 10.54, 13.32], [3.27, 3.33, 0.88], [5.69, 5.99, 10.81], [11.39, 2.72, 9.55], [2.75, 7.33, 5.31], [6.22, 9.0, 12.75], [5.3, 3.33, 2.37], [13.57, 9.91, 10.93], [11.73, 11.29, 9.93], [9.9, 3.37, 7.68], [0.95, 12.87, 12.91], [9.78, 10.34, 11.19], [11.74, 13.31, 11.41], [5.13, 4.91, 6.84], [2.73, 0.59, 9.81], [5.47, 2.7, 9.38], [6.48, 0.55, 10.12], [6.21, 7.26, 0.75], [8.73, 4.45, 4.64], [4.65, 2.2, 12.86], [7.69, 7.53, 11.03], [10.29, 12.03, 12.95], [2.41, 3.26, 5.02], [0.11, 4.39, 11.51], [4.46, 13.49, 13.17], [8.08, 13.15, 12.94], [5.17, 5.61, 3.28], [3.87, 6.87, 1.56], [2.63, 12.85, 1.06]], "P": [[4.4, 1.59, 7.55], [3.68, 5.25, 5.01], [7.31, 5.65, 6.2], [2.73, 3.13, 7.39], [7.64, 7.87, 6.22], [3.69, 5.31, 13.52], [11.45, 4.08, 11.59], [2.85, 12.72, 11.56], [0.98, 7.4, 3.71]], "S": [[7.86, 11.31, 10.37], [11.52, 9.11, 1.3], [2.17, 9.23, 0.03], [0.54, 1.13, 9.75], [8.2, 0.45, 1.27], [8.89, 6.38, 12.37], [7.93, 10.0, 0.09], [5.43, 9.95, 5.15], [10.71, 2.68, 2.93], [8.2, 5.32, 2.68], [13.14, 1.0, 4.56], [11.58, 4.42, 6.55], [4.85, 10.12, 2.04], [0.13, 12.02, 6.85], [11.34, 2.45, 12.96], [13.5, 8.66, 6.9], [5.09, 11.64, 8.26], [2.73, 11.99, 4.29], [12.16, 6.86, 9.56], [11.2, 11.85, 3.34], [0.8, 9.46, 3.58], [8.8, 8.94, 3.5], [11.59, 5.36, 1.19], [4.27, 7.75, 11.05], [6.73, 8.32, 8.09], [1.75, 0.95, 2.22], [10.24, 10.41, 6.31], [3.22, 10.98, 10.73], [12.33, 0.21, 1.25], [2.04, 6.06, 9.11], [8.1, 13.28, 4.56], [7.41, 0.36, 8.08]], "Sb": [[4.55, 9.45, 7.39], [7.53, 11.57, 7.93], [1.32, 0.26, 6.0], [13.63, 2.18, 0.5], [1.55, 10.25, 5.91], [9.62, 3.85, 1.03], [10.41, 12.67, 5.5], [9.33, 8.13, 1.23], [11.18, 9.43, 3.96]]}}, "density": {"method": "The volume that VASP's r²SCAN+rVV10 gave after the learned potential's quench.", "known_error": "It was about 4% under the measured density in 32 chalcogenide glasses and films.", "g_per_cm3": 3.95}, "thermal_conductivity": {"method": "Calculated by the harmonic theory of Allen and Feldman, in r²SCAN+rVV10 without spin, by our plane-wave PAW DFT code. That relaxed the cell's atoms again at its volume, to 0.003 eV/Å, and found its force constants by perturbation theory, at 300 eV and Γ. They were interpolated to 4×4×4 wavevectors, with the long-ranged forces of the Born charges. A mode's diffusivity sums its couplings to the others by the heat flux, and we gave that sum's delta function a Gaussian's standard deviation of 0.53 meV, which is four spacings of the lower half of the modes. The modes have Bose–Einstein statistics, and the structure is frozen at every temperature. Anharmonicity, the long free paths of sound waves, any electrons' heat and a film's interfaces are left out.", "known_error": "It usually reads low, and it failed its check on changes. For about 35 chalcogenide glasses and films at room temperature, it gave a median of about 0.75 of the measured value, and 0.6 to 1.15 for eight in ten. Most bulk selenides read about 0.7, as did Ge₂Sb₂Te₅, the best-measured film, while one laboratory's films and two Te-rich glasses mostly read high. It followed the changes among bulk Ge–Ga–Se glasses, but among like tellurides it did worse than assuming none. Other temperatures are unchecked, and many such glasses soften or crystallise below 600 K.", "at_300_k_w_per_m_k": 0.169, "along_x_y_and_z_at_300_k_w_per_m_k": [0.159, 0.164, 0.183], "by_temperature_w_per_m_k": {"100 K": 0.146, "150 K": 0.158, "200 K": 0.164, "250 K": 0.167, "300 K": 0.169, "400 K": 0.17, "500 K": 0.171, "600 K": 0.172}}, "dielectric_response": {"method": "Perturbation theory in r²SCAN+rVV10 by our DFT code, on one shifted k-point, with the ions' part from the harmonic modes at Γ. One soft mode can dominate that part in a cell.", "known_error": "These weren't checked against measurements, and defect levels in a quenched cell's gap can inflate them. In 99 chalcogenide cells the electronic constant was a median 6% above that of a method in VASP, and the static one 9%. In this cell, the program warned that the k-points may be too few for this response.", "electronic_dielectric_constant": 10.8, "static_dielectric_constant": 15.8, "mean_born_charges_e": {"As": 0.58, "P": 0.39, "S": -1.84, "Sb": 2.92}}, "run_times": ["r²SCAN+rVV10 relaxation, perturbation theory with a field and Allen–Feldman sums in our DFT code (100 atoms): 696 s on 16 vCPUs (AMD EPYC)."]}